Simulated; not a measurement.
{"formula": "MoSi2", "space_group": "Pnma", "property": "surface energy and work function", "of": {"face": "(0 0 1)", "termination": "Mo, with Si at 0.44 Å beneath it as cut"}, "method": {"name": "r²SCAN on a slab", "program": "dft", "known_error": "In our r²SCAN tests, work functions were 0.2 eV too low on average and up to 0.7 (37 faces of 16 crystals), and five elements' mean surface energies within 21% of measurement; compounds' are untested."}, "notes": ["The surface stress is rough: in our test on one face of a metal, it went from 0.8 to 1.9 N/m with the mesh and the thickness.", "The cut breaks 29.8 Mo–Si (2.52 to 2.63 Å) and 9.9 Mo–Mo (3.28 Å) bonds per nm², for the two new faces together.", "The slab is bare and stoichiometric. A learned potential (PET-OMat) chose its cut and starting positions, from which r²SCAN relaxed it. A reconstruction may have been missed, and no other thickness was tried."], "values": {"surface_energy_J_per_m2": 2.76, "work_function_eV": 3.72, "tensile_surface_stress_averaged_over_directions_N_per_m": 0.6, "outer_atoms_move_out_from_slab_middle_A": {"Mo": -0.11}}, "measured": ["Measured on MoSi2 (I4/mmm): work function 4.73 eV.", "Measured on MoSi2 (I4/mmm): work function 4.5 eV (approximate mid-value of reported values)."], "structure": {"cell": {"a": 6.05, "b": 3.333, "c": 8.376}, "sites": [["Mo", "4c", 0.2487, 0.25, 0.1739], ["Si", "4c", 0.3649, 0.25, 0.4627], ["Si", "4c", 0.4331, 0.25, 0.8789]], "relaxed_in": "r²SCAN", "starting_structure": "a calculated one from the Alexandria database", "slab": {"atoms": 24, "thickness_A": 16.8, "surface_cell": {"a": 3.33, "b": 6.05, "gamma": 90.0}}}, "ground_state": {"method": "r²SCAN", "program": "dft", "energy_above_hull_meV_per_atom": 8, "magnetic_order": "none"}, "notes_on_the_results": {"notes": ["The remaining notes are on the crystal's structure and ground state.", "The crystal lies 8 meV per atom above another structure of this formula, a measured one (COD 1010282) in space group I4/mmm."]}, "run_times": {"this_property": ["The learned potential PET-OMat, first guess at the structure, which DFT may not use (12 atoms): 11 s on 4 vCPUs (AMD EPYC).", "The learned potential PET-OMat, screening and relaxations of candidate slabs, 4 runs: from 33 s (at most 112 atoms, 1 face) to 5.4 min (at most 112 atoms, 13 faces) on 16 vCPUs, summing to 7.8 min.", "r²SCAN relaxation in a fixed cell, 3 runs (cell with vacuum): from 20 s (24 atoms, 55 k-points, 6 steps) to 30 s (36 atoms, 33 k-points, 5 steps) on 16 vCPUs (AMD EPYC), summing to 73 s.", "r²SCAN single point, 6 runs: from 11 s (12 atoms, 1,224 k-points) to 41 s (36 atoms, 68 k-points, cell with vacuum) on 16 vCPUs (AMD EPYC), summing to 2.1 min.", "Together these used 3.0 vCPU-hours.", "These runs were for 3 cuts of its faces together."]}}